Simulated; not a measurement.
{"formula": "Bi2Ge3O9", "space_group": "P6_3/m", "property": "the elastic constants, and the bulk, shear and Young's moduli", "method": {"name": "small strains, starting from the crystal as relaxed in vdW-DF-cx", "program": "VASP 6.6.1", "run_in": "vdW-DF-cx", "as_run": ["VASP strained the relaxed crystal, in vdW-DF-cx."], "in_general": "The cell is strained slightly along each independent direction, its atoms are relaxed, and the elastic constants are read from the stresses, in the ground state's own method and magnetic order. The moduli are Hill's means for a dense polycrystal at 0 K. They say how a perfect crystal gives at first, and nothing of when it yields or breaks. Our DFT code, VASP or ABINIT gives the forces and stresses, and our own scripts fit the constants to them. Outside our DFT code they also relax the atoms, and they correct VASP's stress for its cutoff."}, "notes": ["VASP strained the relaxed crystal, in vdW-DF-cx."], "values": {"bulk_modulus_in_GPa": 52, "shear_modulus_in_GPa": 32, "Young's_modulus_in_GPa": 79}, "structure": {"cell": {"a": 6.958, "c": 9.922}, "sites": [["Bi", "4f", "1/3", "2/3", 0.0315], ["Ge", "6h", 0.294, 0.0757, 0.25], ["O", "6h", 0.0679, 0.7953, 0.25], ["O", "12i", 0.0742, 0.6463, 0.6016]], "relaxed_in": "vdW-DF-cx", "starting_structure": "a measured one from the Crystallography Open Database"}, "notes_on_the_results": {"notes": ["Elastic constants in GPa (atoms relaxed under strains of about 1%, x along a and y in the plane of a and b): C₁₁ = 107, C₁₂ = 20.5, C₁₃ = 32.7, C₃₃ = 80.0, C₄₄ = 25.5.", "A polycrystal, by Hill's mean: bulk modulus 51.7 GPa, shear modulus 31.8 GPa, Young's modulus 79.1 GPa, Poisson's ratio 0.24."]}, "run_times": {"this_calculation": ["The learned potential PET-OMat, finite-difference Hessian to precondition DFT's relaxation, 5 runs (28 atoms): 9 to 12 s each on 4 vCPUs (Intel Xeon), summing to 52 s.", "VASP, vdW-DF-cx relaxation in a fixed cell for the elastic constants, 5 runs (28 atoms, 75 k-points): from 3.9 min (1 step) to 26 min (4 steps) on 32 vCPUs, summing to 65 min.", "Together these used 35 vCPU-hours."]}}